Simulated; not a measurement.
{"formula": "AgZn2InS4", "space_group": "I-42m", "property": "effective masses", "method": {"name": "r²SCAN without spin–orbit coupling or phonons, as the bare bands' conductivity masses, averaged over each edge's carriers at 300 K", "program": "The DFT code and BoltzTraP2 26.3.1", "known_error": "In our tests against HSE06 with spin–orbit coupling, r²SCAN's mean masses were 8% off for the electrons of 12 semiconductors and 13% off for the holes of nine, which were mostly too light."}, "notes": ["A carrier's mass is the harmonic mean over directions.", "The distance to the next band is the least at one k-point, among the states within 0.1 eV of the edge.", "Spin–orbit coupling splits a degenerate valence top, and can make the holes' density-of-states mass lighter.", "The remaining notes are on the crystal's structure and ground state.", "r²SCAN puts Cu's and Ag's filled d levels too high, so such a compound's gap is typically 0.6 to 1.1 eV too narrow, and can close."], "values": {"electron_mass_mₑ": 0.18, "electron_masses_by_direction_mₑ": {"in the ab plane": 0.18, "along c": 0.19}, "electron_density_of_states_mass_mₑ": 0.18, "effective_density_of_conduction_states_at_300_K_per_cm3": 1.9e+18, "conduction_bottom_at": "Γ", "distance_to_the_next_conduction_band_eV": 1.98, "hole_mass_mₑ": 0.85, "hole_masses_by_direction_mₑ": {"in the ab plane": 0.79, "along c": 1.0}, "hole_density_of_states_mass_mₑ": 1.9, "effective_density_of_valence_states_at_300_K_per_cm3": 6.7e+19, "valence_top_at": "Γ", "distance_to_the_next_valence_band_eV": 0.0}, "structure": {"cell": {"a": 5.587, "c": 11.234}, "sites": [["Ag", "2a", 0, 0, 0], ["Zn", "4d", 0, 0.5, 0.25], ["In", "2b", 0, 0, 0.5], ["S", "8i", 0.2455, 0.2455, 0.3636]], "relaxed_in": "r²SCAN", "starting_structure": "a calculated one, made by putting other elements into a structure from the Materials Project or the Crystallography Open Database and relaxing it with the learned potential PET-OMat"}, "ground_state": {"method": "r²SCAN", "program": "dft", "energy_above_hull_meV_per_atom": 18, "magnetic_order": "none"}, "notes_on_the_results": {"notes": ["Two bands meet at the valence top."]}, "run_times": {"this_property": ["r²SCAN single point with band energies, 2 runs (8 atoms, 75 k-points): 9 s (bands at 38 k-points) and 24 s (bands at 155 k-points) on 4 vCPUs (AMD EPYC).", "r²SCAN single point with band energies, 4 runs (8 atoms, 75 k-points): from 10 s (bands at 213 k-points) to 19 s (bands at 320 k-points) on 16 vCPUs, summing to 58 s.", "BoltzTraP2, band interpolation and Boltzmann transport (8 atoms, 4 bands, 637 irreducible k-points): 16 s on 4 vCPUs (Intel Xeon).", "Together these used 19 vCPU-minutes."]}}